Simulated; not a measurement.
{"property": "XPS core-level shifts at a defect", "host": "zinc-blende GaSb", "formula": "GaSb", "space_group": "F-43m", "defect": "O on a site of Sb", "symbol": "O_Sb(+1)", "charge": 1, "series": ["Core-level shifts of the host's atoms around a guest on a site of Sb in zinc-blende GaSb"], "method": "Every value is calculated by DFT, and not measured, in the plane-wave PAW program VASP 6.6.1. The cell has 216 sites, on a lattice from r²SCAN in our DFT code, with one mean-value k-point, a cutoff of 410 eV, a finer grid for the density than usual and the PAW files Ga_GW, O and Sb_d_GW. The Ga that gets a hole has Ga_d_GW instead, whose d shell is in the valence, both with the hole and without, but not in the relaxation or the table of atoms. The start is the lowest state of this charge in an earlier search of many sites, shapes and spins, in r²SCAN and HSE06. Its relaxation is in the meta-GGA r²SCAN, as a closed shell. That state's bonds, charges and core levels are used to choose at most three atoms, within 5.5 Å of the defect. On that structure, r²SCAN, the screened hybrid HSE06 and the GGA PBEsol give each one's binding energy as the difference of two total energies (ΔSCF), without and with a whole core hole. Its electron leaves the cell, the valence electrons relax, and the atoms and the other core electrons are held. The hole has no spin, and there is no spin–orbit coupling. Such an energy holds a constant of the PAW file, so only its shift is given, from a reference in the same supercell. Our own code aligns each cell with the perfect one by its far atoms' core levels, and takes out the potential of a charged defect's images, as Kumagai and Oba's point charges (Phys. Rev. B 89, 195205) in the crystal's calculated static permittivity. Bader charges are from critic2, with the smooth valence density summed in the whole density's basins, so they can differ from all-electron ones. The warm-ups start from neutral atoms' density, which in a charged cell draws a harmless warning from VASP's mixer (BRMIX).", "definitions": "A positive shift is to a higher binding energy. It's that between two peaks of one sample, with one Fermi level, in the limit of few defects. A defect that moves the Fermi level also moves all the peaks together, which isn't counted. A charged defect's own potential is counted, with no screening by free carriers or by a nearby defect of the other sign. The initial-state part is from the Kohn–Sham core level in the ground state, and the screening part is the rest, which is negative where the electrons screen the hole better than at the reference. The final state is the one that an SCF with a closed shell reached, and there are no satellites, widths or intensities. Few atoms lie beside a dilute defect, so a shift doesn't show that its peak could be seen. A small v is a vacancy.", "lab_check": "This method missed its lab check, whose mark was a mean miss of 25%. On 36 shifts of a host's atom with one or two known bonds changed, r²SCAN's mean miss was 0.63 eV, or 56% of the measured shifts' mean size (59% in HSE06 and 52% in PBEsol). Of the 34 that were measured at 0.3 eV or more, it gave 33 the right sign and 1 almost no shift, but it gave the smaller shift of Si–H in silicon the wrong sign. All are lines of O, C, Si, Ge or As, so no metal's line was checked, and none was measured at a lone defect in a bulk crystal. They are of the same bond at a surface, at an interface or in a film, where its strain, screening and charge differ. Our shift was too large in 13 of the 14 where our defect was charged (mostly O–H), and too small in 15 of the 22 where it was neutral. On 6 shifts between two forms of a guest, mostly in heavily doped or implanted samples, r²SCAN's mean miss was 2.55 eV (89%), with every sign right. Most of that miss is from two shifts in SiO₂ between forms of opposite charge, which it made about 2.5 times too large.", "known_error": "In our tests in r²SCAN, a cell about twice as large moved 35 shifts at 16 charged defects by a mean 0.02 eV (1.5% of their mean size) and at most 0.08, and 12 shifts at 6 neutral ones by a mean 0.04 eV (6%) and at most 0.15, at a deep defect in silicon. A cutoff of 600 eV with harder PAW files for the light elements moved 20 shifts by a mean 0.01 eV (0.7%). Like atoms' core levels in the perfect cells differ by up to 0.04 eV, and mostly by under 0.01, so a shift of under 0.1 eV means little. Searching 47 defects again, with three times the random moves, found a state that was over 0.1 eV lower at 5 of their 154 stable charges (3%), all in oxides.", "notes": ["O's own line isn't given, as this defect is the reference for O's other forms in this crystal.", "With one k-point, atoms that should be alike beside a deep defect in silicon can differ in their places and shifts, and the most shifted of them is the one given. This host's narrow gap probably gives it the same error."], "lines": [{"line": "Ga 2p", "atom": "Ga2", "which": "the Ga whose bonds the defect changes most, or one of several such, which is on or near a site of its own, 2.0 Å from the nearest part of the defect", "neighbours_in_r²SCAN": "1 O at 2.02 Å and 3 Sb at 2.67 to 2.75 Å", "Bader_charge_in_r²SCAN_e": 0.66, "against": "the line of Ga in the perfect crystal", "note": "With the hole the lowest empty level lies only 0.08 eV in PBEsol above the highest filled one, at this k-point. So some charge may have fallen towards that hole, or another final state may lie close by, and this shift is less sure.", "shift_eV": {"r²SCAN": 0.58, "PBEsol": 0.5}, "no_value": {"HSE06": "A run crashed, or passed its limit of time or memory."}, "agreement_between_methods": "The two methods agree on the sign. They span 0.08 eV, or 15% of their mean size.", "parts_in_r²SCAN_eV": {"initial_state": 0.4, "screening": 0.18}, "alignment_and_images_included_in_r²SCAN_eV": 0.09, "reference_sites_in_r²SCAN": [{"neighbours": "4 Sb at 2.65 Å", "Bader_charge_e": 0.31}]}, {"line": "Sb 3d", "atom": "Sb17", "which": "of the Sb at and around the defect, the one with the largest initial-state shift, which is on or near a site of its own, 5.0 Å from the nearest part of the defect", "neighbours_in_r²SCAN": "4 Ga at 2.60 to 2.68 Å", "Bader_charge_in_r²SCAN_e": -0.31, "against": "the line of Sb in the perfect crystal", "shift_eV": {"r²SCAN": 0.27, "HSE06": 0.28, "PBEsol": 0.24}, "agreement_between_methods": "The three methods agree on the sign. They span 0.04 eV, or 15% of their mean size.", "parts_in_r²SCAN_eV": {"initial_state": 0.27, "screening": 0.0}, "alignment_and_images_included_in_r²SCAN_eV": 0.09, "reference_sites_in_r²SCAN": [{"neighbours": "4 Ga at 2.65 to 2.66 Å", "Bader_charge_e": -0.31}]}], "structure_in_r²SCAN": {"shape": "One O lies 0.65 Å from a 4-fold site of Sb, with 3 Ga at 2.02 Å.", "largest_force_eV_per_Å": 0.03, "triplet_above_the_closed_shell_at_this_structure_and_k_point_eV": 0.65, "primitive_cell_Å": ["3.0663 -3.0663 0.0000", "-3.0662 0.0000 -3.0659", "3.0663 3.0663 0.0000"], "supercell_matrix": [[3, 6, 3], [3, 0, 3], [3, 0, -3]], "nearest_image_Å": 18.4}, "run_times": ["r²SCAN relaxation in VASP, with core levels and a triplet's single point (216 atoms): 9,085 s on 16 vCPUs (Intel Xeon).", "r²SCAN relaxation of the perfect cell in VASP, with core levels (216 atoms): 5,455 s on 16 vCPUs (Intel Xeon).", "r²SCAN single point in VASP, and its Bader charges in critic2, 2 runs (216 atoms): 4,642 to 6,963 s each on 16 vCPUs (AMD EPYC).", "r²SCAN single points without a core hole and with each, in VASP, from a semilocal warm-up, 4 runs (216 atoms): 3,869 to 7,724 s each on 16 vCPUs (AMD EPYC, Intel Xeon).", "HSE06 single point without a core hole, in VASP, from a semilocal warm-up, 4 runs (216 atoms): 12,891 to 19,365 s each on 16 vCPUs (AMD EPYC, Intel Xeon).", "HSE06 single point in VASP, with no result as it passed its time limit: 25,204 s on 16 vCPUs (Intel Xeon).", "HSE06 single point with a core hole, in VASP, from a semilocal warm-up, 3 runs (216 atoms): 15,067 to 20,731 s each on 16 vCPUs (AMD EPYC, Intel Xeon).", "PBEsol single points without a core hole and with each, in VASP, from a semilocal warm-up, 4 runs (216 atoms): 2,411 to 7,070 s each on 16 vCPUs (AMD EPYC).", "PBEsol single point without a core hole, in VASP, from a semilocal warm-up (216 atoms): 2,911 s on 16 vCPUs (AMD EPYC)."]}